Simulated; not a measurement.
{"formula": "Ca4Se3S", "space_group": "P4/mmm", "property": "dielectric response", "method": {"name": "r²SCAN perturbation theory for the field, and r²SCAN+rVV10 finite displacements for the vibrations, at 0 K", "program": "dft", "known_error": "In our tests against measurements, in r²SCAN, electronic permittivities of main-group and closed-shell compounds were typically 4% too high (65 crystals), and static ones under 20 were 4% off (85, mostly measured at room temperature)."}, "notes": ["The indices and the reflectance, at normal incidence, hold well below the gap and above the vibrations, and the polarisability is by Clausius and Mossotti's relation. A single permittivity is a mean over directions, and the single index and the reflectance follow from the mean electronic permittivity. The principal indices are listed lowest first, and the birefringence is their spread.", "Tensors have x along a and y in the plane of a and b, and a Born tensor is that of the atom at its site's listed position, with a row for each direction of the field. An element's sites are numbered in the structure's order.", "The listed frequencies are harmonic, at Γ and transverse, with each degenerate set given once. Stability away from Γ wasn't calculated.", "The remaining notes are on the crystal's structure and ground state.", "The gap in r²SCAN+rVV10 is typically 20 to 30% too narrow, by our tests."], "values": {"static_permittivity": 10.9, "electronic_permittivity": 4.99, "ionic_permittivity": 5.96, "refractive_index": 2.23, "principal_refractive_indices": [2.232, 2.234, 2.234], "birefringence": 0.002, "reflectance_below_the_gap": 0.145, "electronic_polarisability_Å3_per_formula_unit": 27.3, "static_permittivity_tensor": [[11.0, 0, 0], [0, 11.0, 0], [0, 0, 10.8]], "electronic_permittivity_tensor": [[4.99, 0, 0], [0, 4.99, 0], [0, 0, 4.98]], "born_charges_e": [{"site": "Ca1", "mean": 2.3, "tensor": [[2.33, 0, 0], [0, 2.33, 0], [0, 0, 2.24]]}, {"site": "Ca2", "mean": 2.35, "tensor": [[2.3, 0, 0], [0, 2.3, 0], [0, 0, 2.47]]}, {"site": "Ca3", "mean": 2.32, "tensor": [[2.33, 0, 0], [0, 2.33, 0], [0, 0, 2.3]]}, {"site": "Se1", "mean": -2.31, "tensor": [[-2.34, 0, 0], [0, -2.34, 0], [0, 0, -2.25]]}, {"site": "Se2", "mean": -2.28, "tensor": [[-2.29, 0, 0], [0, -2.29, 0], [0, 0, -2.26]]}, {"site": "S", "mean": -2.43, "tensor": [[-2.37, 0, 0], [0, -2.37, 0], [0, 0, -2.55]]}], "infrared_active_frequencies_cm-1": [72, 99, 132, 159, 191, 194, 199, 203, 220, 269], "permittivity_that_each_adds": [0.01, 0.13, 0.0, 0.43, 1.75, 1.23, 1.8, 0.33, 0.02, 0.26], "other_optical_frequencies_cm-1": [67, 141, 203, 215], "highest_polar_longitudinal_frequency_cm-1": 313}, "structure": {"cell": {"a": 4.139, "c": 11.698}, "sites": [["Ca", "1a", 0, 0, 0], ["Ca", "1b", 0, 0, 0.5], ["Ca", "2h", 0.5, 0.5, 0.2556], ["Se", "1c", 0.5, 0.5, 0], ["Se", "2g", 0, 0, 0.2518], ["S", "1d", 0.5, 0.5, 0.5]], "relaxed_in": "r²SCAN+rVV10", "starting_structure": "a calculated one from the Open Quantum Materials Database"}, "ground_state": {"method": "r²SCAN+rVV10", "program": "dft", "energy_above_hull_meV_per_atom": 9, "magnetic_order": "none"}, "notes_on_the_results": {"notes": ["Of the 5.96 that the ions add to the mean permittivity, 1.80 comes from the vibration at 199 cm⁻¹ (kinetic energy 67% Ca and 33% Se), 1.75 from that at 191 cm⁻¹ (65% S and 35% Ca) and 1.23 from that at 194 cm⁻¹ (74% Ca, 14% Se and 12% S). The lowest vibration that adds 0.1 or more is at 99 cm⁻¹ (52% Ca, 28% Se and 19% S), and adds 0.13. The polar vibrations' mean frequency, weighted by what each adds and taken over inverse squares, is 188 cm⁻¹.", "The lowest optical vibration's kinetic energy is 69% Se and 31% Ca, and the highest one's 55% S and 43% Ca.", "The structure's symmetry forbids piezoelectricity."]}, "run_times": {"this_property": ["r²SCAN+rVV10 finite-difference Γ-point phonons with their ground state (8 atoms, 100 k-points): 29 s on 16 vCPUs (AMD EPYC).", "r²SCAN DFPT permittivity and Born charges with their ground state (8 atoms, 100 k-points, further k-points of its own for the field's response): 15 s on 16 vCPUs (AMD EPYC).", "Together these used 12 vCPU-minutes."]}}